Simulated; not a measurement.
{"material": "amorphous Mg₀.₆La₀.₄O₁.₂ on GaN", "family": "amorphous insulators on GaN and silicon carbide", "design": {"channel": "GaN", "host": "Mg", "guest": "La", "share": 0.4, "nitrogen": 0}, "what": "one cell of amorphous Mg₀.₆La₀.₄O₁.₂", "formula": "La20Mg30O60", "method": "Quenched from the melt with the learned potential PET-MAD, which also gave the vibrations, and relaxed with its cell in r²SCAN (our DFT code). The gap with vibrations is from one snapshot, so its difference from the gap at rest is noisy. A gap is at Γ. It passes over one filled level for every 20 anions, and up to as many empty ones that are spread over fewer than ten atoms. The optical permittivity is from r²SCAN in VASP.", "check_against_measurements": {"summary": "Barriers for holes were compared with 18 photoemission values from three groups, mostly of simple oxides on GaN. A change of insulator within one group's values was 0.63 eV off, against 1.03 eV for predicting no change, but among the metal oxides alone it was hardly better than predicting no change. Barriers for electrons failed the same check (1.6 eV off, no better than no change), and oxynitrides, the interface's own dipole and the other properties are unchecked.", "properties": {"barrier for holes": {"bar": "missed, with an error in a change of 0.63 eV, where 0.5 was allowed and predicting no change gives 1.03", "least_change_taken_as_resolved": "0.65 eV"}}, "failed": {"barrier for electrons": "an error in a change of 1.63 eV, against a bar of 0.50 and 1.60 for predicting no change"}}, "known_limit": "Against 12 measured cases on GaN and SiC, ten of this method's conduction edges were within about 0.8 eV, as often high as low. MgO's was about 3 eV too low, and that of an oxide of Al and Ti 1.5 eV too high. So a change in the barrier for electrons between insulators was no better than predicting none.", "caveats": ["By our own rule, a cell is partly crystallised if its cations' strongest Bragg peak is over half a perfect crystal's. Glassy ones have 0.15 to 0.4 of it, and some lie between.", "The hybrid's gaps of these glasses can miss those of real films by about 2 eV either way. Silica's is 9.9 eV against a measured 8.9 (Afanas'ev and Stesmans, 2000), and MgO's barriers on GaN are 2.3 eV for holes and 0.1 for electrons, against a measured 1.2 and 2.8 (Supardan and colleagues, 2019)."], "quench_ps": 14.1, "partly_crystallised": false, "density_g_cm3": 4.696, "optical_permittivity_zz": 3.578, "gap_ev": {"r2scan": 3.791, "hse06": 4.745, "dielectric_dependent_pbe0": 5.739, "dielectric_dependent_pbe0_with_vibrations": 5.481}, "cations": {"La": {"anions_around": 6.55, "median_bond_angstrom": 2.474}, "Mg": {"anions_around": 4.267, "median_bond_angstrom": 1.998}}, "largest_force_left_ev_angstrom": 0.027, "structure_from_learned_potential": {"lattice_angstrom": [[11.641, 0.0, 0.0], [0.0, 11.641, 0.0], [0.0, 0.0, 11.641]], "sites_fractional": [["O", 0.4768, 0.0966, 0.3536], ["Mg", 0.1128, 0.8802, 0.3004], ["O", 0.2472, 0.5795, 0.8936], ["O", 0.5283, 0.2905, 0.1439], ["O", 0.3729, 0.0057, 0.5785], ["Mg", 0.2923, 0.4233, 0.4407], ["Mg", 0.9386, 0.0826, 0.3094], ["Mg", 0.8581, 0.1162, 0.5941], ["Mg", 0.188, 0.1006, 0.1908], ["O", 0.0615, 0.8702, 0.1328], ["La", 0.868, 0.8779, 0.0788], ["O", 0.6934, 0.203, 0.9584], ["O", 0.0365, 0.1659, 0.199], ["O", 0.2282, 0.3478, 0.9757], ["O", 0.0322, 0.4987, 0.7619], ["Mg", 0.5734, 0.4756, 0.4598], ["La", 0.3671, 0.3294, 0.6857], ["O", 0.352, 0.8957, 0.809], ["Mg", 0.3783, 0.2346, 0.3445], ["O", 0.3868, 0.7865, 0.4405], ["La", 0.3765, 0.2032, 0.0129], ["La", 0.1015, 0.6874, 0.0599], ["La", 0.6174, 0.7481, 0.3963], ["O", 0.5391, 0.5876, 0.3042], ["O", 0.4459, 0.5415, 0.0775], ["O", 0.6987, 0.9711, 0.0928], ["Mg", 0.5667, 0.5514, 0.7082], ["La", 0.1596, 0.1067, 0.5556], ["O", 0.2285, 0.7523, 0.6529], ["O", 0.4468, 0.389, 0.3744], ["Mg", 0.3568, 0.4641, 0.9577], ["La", 0.8581, 0.5182, 0.8938], ["O", 0.7402, 0.7592, 0.2259], ["O", 0.7937, 0.1605, 0.2615], ["O", 0.1166, 0.9216, 0.4816], ["Mg", 0.0957, 0.4376, 0.616], ["O", 0.2975, 0.7771, 0.0899], ["La", 0.8568, 0.3085, 0.402], ["O", 0.2573, 0.4809, 0.6011], ["O", 0.0977, 0.2775, 0.6803], ["La", 0.5637, 0.0859, 0.5342], ["O", 0.8314, 0.7631, 0.4841], ["O", 0.0432, 0.5068, 0.0437], ["O", 0.5457, 0.3984, 0.6292], ["Mg", 0.2184, 0.79, 0.4943], ["La", 0.121, 0.3665, 0.172], ["La", 0.1235, 0.1787, 0.8656], ["La", 0.6785, 0.2777, 0.7418], ["O", 0.6152, 0.6243, 0.5594], ["O", 0.1017, 0.022, 0.7407], ["O", 0.741, 0.4697, 0.4041], ["Mg", 0.748, 0.841, 0.634], ["O", 0.895, 0.6968, 0.9822], ["La", 0.8776, 0.2144, 0.0634], ["Mg", 0.8778, 0.7696, 0.3238], ["O", 0.9993, 0.4839, 0.4845], ["O", 0.7101, 0.4649, 0.0489], ["Mg", 0.5953, 0.5805, 0.0007], ["Mg", 0.4917, 0.4421, 0.2185], ["O", 0.2087, 0.4876, 0.3076], ["O", 0.9751, 0.3212, 0.9206], ["Mg", 0.1085, 0.951, 0.9953], ["Mg", 0.3522, 0.9376, 0.1262], ["Mg", 0.0777, 0.5818, 0.3632], ["La", 0.6074, 0.1116, 0.2003], ["O", 0.6145, 0.8479, 0.7545], ["O", 0.8699, 0.9573, 0.6368], ["O", 0.8144, 0.4187, 0.7131], ["O", 0.5933, 0.7521, 0.9919], ["O", 0.4263, 0.6325, 0.748], ["Mg", 0.919, 0.0174, 0.7975], ["O", 0.8302, 0.7046, 0.7328], ["La", 0.8, 0.5385, 0.2144], ["Mg", 0.9486, 0.322, 0.7503], ["O", 0.5448, 0.1151, 0.7393], ["O", 0.9754, 0.0563, 0.9651], ["Mg", 0.7023, 0.7426, 0.85], ["O", 0.4773, 0.3597, 0.8909], ["O", 0.2838, 0.2369, 0.2036], ["O", 0.2579, 0.9719, 0.2702], ["Mg", 0.1851, 0.8741, 0.758], ["Mg", 0.9372, 0.7771, 0.836], ["O", 0.9675, 0.1397, 0.4682], ["O", 0.9117, 0.3755, 0.2202], ["La", 0.3938, 0.7387, 0.9229], ["O", 0.9606, 0.642, 0.2575], ["Mg", 0.9501, 0.9033, 0.4994], ["O", 0.4839, 0.8599, 0.24], ["O", 0.2312, 0.0553, 0.0317], ["O", 0.4768, 0.0293, 0.044], ["O", 0.0911, 0.8192, 0.8885], ["O", 0.6608, 0.5756, 0.8457], ["Mg", 0.1181, 0.4577, 0.9023], ["La", 0.6288, 0.0004, 0.898], ["Mg", 0.6108, 0.8312, 0.1367], ["La", 0.8349, 0.5752, 0.5772], ["O", 0.1702, 0.7235, 0.3482], ["La", 0.4511, 0.8048, 0.636], ["O", 0.8643, 0.1733, 0.7503], ["Mg", 0.6062, 0.3388, 0.0049], ["O", 0.7257, 0.2055, 0.5456], ["O", 0.8171, 0.8987, 0.8794], ["Mg", 0.3921, 0.9454, 0.3687], ["Mg", 0.2592, 0.6047, 0.7196], ["La", 0.3539, 0.6796, 0.2619], ["O", 0.3112, 0.1771, 0.801], ["O", 0.2912, 0.257, 0.4943], ["Mg", 0.3872, 0.0448, 0.7436], ["O", 0.9406, 0.9196, 0.3252], ["O", 0.6178, 0.9012, 0.5243]]}, "structure_after_r2scan": {"lattice_angstrom": [[11.586, -0.002, 0.18], [-0.002, 11.89, 0.135], [0.18, 0.135, 11.47]], "sites_fractional": [["O", 0.4758, 0.0965, 0.3516], ["Mg", 0.1141, 0.8818, 0.297], ["O", 0.2448, 0.582, 0.9152], ["O", 0.5227, 0.2926, 0.1547], ["O", 0.3718, 0.0064, 0.5896], ["Mg", 0.2876, 0.4242, 0.4359], ["Mg", 0.9355, 0.0851, 0.312], ["Mg", 0.8465, 0.1091, 0.595], ["Mg", 0.1901, 0.1006, 0.1884], ["O", 0.065, 0.8645, 0.1314], ["La", 0.8743, 0.873, 0.0708], ["O", 0.6905, 0.2033, 0.9746], ["O", 0.0373, 0.1632, 0.1947], ["O", 0.2297, 0.3481, 0.9767], ["O", 0.0602, 0.5292, 0.7676], ["Mg", 0.5679, 0.4831, 0.4585], ["La", 0.3608, 0.3302, 0.6708], ["O", 0.3498, 0.8924, 0.8169], ["Mg", 0.3855, 0.2379, 0.3384], ["O", 0.3852, 0.7955, 0.4426], ["La", 0.3835, 0.2079, 0.0101], ["La", 0.1046, 0.6836, 0.055], ["La", 0.6171, 0.7462, 0.3925], ["O", 0.5204, 0.5926, 0.3129], ["O", 0.4532, 0.5379, 0.0749], ["O", 0.7042, 0.9676, 0.0896], ["Mg", 0.5581, 0.5513, 0.7104], ["La", 0.154, 0.1097, 0.5551], ["O", 0.2246, 0.7545, 0.6584], ["O", 0.4471, 0.3881, 0.3807], ["Mg", 0.3614, 0.4651, 0.957], ["La", 0.8635, 0.517, 0.8799], ["O", 0.7468, 0.7557, 0.2228], ["O", 0.7885, 0.1602, 0.2633], ["O", 0.1169, 0.929, 0.4826], ["Mg", 0.0884, 0.4426, 0.6234], ["O", 0.2993, 0.7794, 0.0867], ["La", 0.8392, 0.309, 0.4061], ["O", 0.2538, 0.4806, 0.5987], ["O", 0.0929, 0.2808, 0.6831], ["La", 0.5592, 0.0776, 0.5344], ["O", 0.8335, 0.7615, 0.4822], ["O", 0.0306, 0.5035, 0.0523], ["O", 0.5458, 0.4032, 0.6295], ["Mg", 0.2167, 0.799, 0.499], ["La", 0.1222, 0.3636, 0.1791], ["La", 0.1271, 0.1807, 0.8714], ["La", 0.6649, 0.2807, 0.7443], ["O", 0.61, 0.6273, 0.5601], ["O", 0.1052, 0.0257, 0.7443], ["O", 0.7385, 0.4791, 0.3961], ["Mg", 0.7466, 0.8377, 0.6301], ["O", 0.8917, 0.6875, 0.9794], ["La", 0.8778, 0.2127, 0.0646], ["Mg", 0.8829, 0.772, 0.3196], ["O", 0.9981, 0.4929, 0.4882], ["O", 0.7198, 0.4623, 0.0462], ["Mg", 0.6051, 0.5783, 0.0035], ["Mg", 0.4881, 0.4479, 0.2228], ["O", 0.2114, 0.4951, 0.3015], ["O", 0.9755, 0.3235, 0.9136], ["Mg", 0.1128, 0.9508, 0.9947], ["Mg", 0.3535, 0.9386, 0.114], ["Mg", 0.0819, 0.5876, 0.367], ["La", 0.6084, 0.1089, 0.1915], ["O", 0.6123, 0.8443, 0.7566], ["O", 0.8694, 0.9532, 0.6346], ["O", 0.826, 0.4083, 0.7057], ["O", 0.6001, 0.7453, 0.9948], ["O", 0.4144, 0.6262, 0.7506], ["Mg", 0.9267, 0.0108, 0.7973], ["O", 0.8327, 0.7001, 0.7284], ["La", 0.8306, 0.5395, 0.1951], ["Mg", 0.9365, 0.2937, 0.7498], ["O", 0.5467, 0.1134, 0.7435], ["O", 0.9752, 0.0538, 0.967], ["Mg", 0.7045, 0.7389, 0.8487], ["O", 0.4858, 0.3586, 0.8941], ["O", 0.2816, 0.236, 0.205], ["O", 0.2598, 0.9705, 0.263], ["Mg", 0.1871, 0.8771, 0.7601], ["Mg", 0.9397, 0.7702, 0.829], ["O", 0.9611, 0.1475, 0.4698], ["O", 0.9172, 0.3684, 0.228], ["La", 0.4041, 0.7315, 0.9241], ["O", 0.974, 0.6506, 0.2535], ["Mg", 0.9511, 0.8988, 0.4984], ["O", 0.4882, 0.8623, 0.2353], ["O", 0.2328, 0.0585, 0.0262], ["O", 0.4803, 0.033, 0.0337], ["O", 0.0843, 0.8235, 0.8891], ["O", 0.6602, 0.5737, 0.8407], ["Mg", 0.1167, 0.4564, 0.9113], ["La", 0.6406, 0.0002, 0.8918], ["Mg", 0.6177, 0.8283, 0.1337], ["La", 0.8274, 0.5755, 0.5687], ["O", 0.1685, 0.7293, 0.3578], ["La", 0.4461, 0.8028, 0.6386], ["O", 0.848, 0.1565, 0.7567], ["Mg", 0.6097, 0.3423, 0.0153], ["O", 0.7155, 0.2034, 0.5506], ["O", 0.8218, 0.8909, 0.8741], ["Mg", 0.3943, 0.9469, 0.3593], ["Mg", 0.2355, 0.6042, 0.7299], ["La", 0.3497, 0.6886, 0.2662], ["O", 0.3143, 0.183, 0.7989], ["O", 0.2859, 0.2566, 0.4902], ["Mg", 0.3861, 0.0438, 0.7557], ["O", 0.9414, 0.9232, 0.3257], ["O", 0.6182, 0.8978, 0.5196]]}, "run_times": ["r²SCAN and HSE06 on the channel's crystal in our DFT code (4 atoms): 11 s on 16 vCPUs (Intel Xeon).", "melt, quench and vibrations of the glass with PET-MAD, 6 runs (110 atoms): 2,169 to 2,348 s each on 4 vCPUs (AMD EPYC).", "r²SCAN relaxation of the glass in our DFT code, 6 runs (110 atoms): 108 to 551 s each on 16 vCPUs (AMD EPYC).", "levels of the glass in our DFT code, once with HSE06 and twice with dielectric-dependent PBE0, 6 runs (110 atoms): 311 to 497 s each on 16 vCPUs (AMD EPYC).", "melt and quench of the insulator on the channel with PET-MAD, 10 runs (287 atoms): 1,175 to 1,809 s each on 16 vCPUs (AMD EPYC).", "r²SCAN relaxation of the stack in our DFT code, 10 runs (377 atoms): 331 to 1,487 s each on 16 vCPUs (AMD EPYC, Intel Xeon)."]}